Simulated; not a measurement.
{"formula": "NaTaS2", "space_group": "P6_3/mmc", "property": "spin–orbit splittings at the band edges", "method": {"name": "r²SCAN with spin–orbit coupling", "program": "dft", "known_error": "In our tests on 11 semiconductors with no atom heavier than tellurium, r²SCAN's split-off energies were typically 5% under the measured ones (in Carrier and Wei, arXiv:cond-mat/0403409), while its gaps are usually too narrow, and its spin splittings have had only one test against measurement (Sakano et al., arXiv:1205.3005)."}, "notes": ["The bands, and so the gap, were made self-consistent with spin–orbit coupling, with no atom moved.", "The crystal has an inversion, which with time reversal keeps every level twofold, so no band's spins are split.", "Coordinates of k are in the reciprocal axes of the conventional cell."], "values": {"r²SCAN_gap_without_the_coupling_eV": 0.77, "r²SCAN_gap_with_the_coupling_eV": 0.76, "valence_top_at": "Γ", "conduction_bottom_at": "near k = (0.15, 0.15, 0)", "valence_spin_splitting_meV": 0, "valence_spin_splitting_coefficient_α_eV_Å": 0, "conduction_spin_splitting_meV": 0, "conduction_spin_splitting_coefficient_α_eV_Å": 0}, "structure": {"cell": {"a": 3.391, "c": 14.186}, "sites": [["Na", "2a", 0, 0, 0], ["Ta", "2b", 0, 0, 0.25], ["S", "4f", "1/3", "2/3", 0.1405]], "relaxed_in": "r²SCAN", "starting_structure": "a calculated one from the Alexandria database"}, "ground_state": {"method": "r²SCAN", "program": "dft", "energy_above_hull_meV_per_atom": 0, "magnetic_order": "none"}, "notes_on_the_results": {"notes": ["Without the coupling, neither edge is a threefold level that lies clear of the other bands, so no split-off energy is given.", "The remaining notes are on the crystal's structure and ground state.", "At its size, the gap in r²SCAN is typically 20 to 40% too narrow, by our tests, and can be under half the real one."]}, "run_times": {"this_property": ["r²SCAN+SOC single point with band energies (8 atoms, 128 k-points, with a search for the band edges over many further k-points): 5 s on 16 vCPUs (AMD EPYC)."]}}